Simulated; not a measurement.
{"formula": "Ca12Al14O33", "space_group": "I-4", "property": "relaxed structure and ground state", "method": {"name": "r²SCANh", "program": "dft", "in_general": "The crystal is relaxed with density functional theory in a plane-wave PAW code, using r²SCANh, a hybrid of r²SCAN with a tenth of exact exchange, with spin. DFT starts from a learned potential's guess (PET-MAD or PET-OMat) where that lies near the starting structure, and from the starting structure too where the guess goes far. A few collinear magnetic orders are tried wherever a moment survives, and the relaxation keeps the starting symmetry unless such an order lowers it. All this is at 0 K, for perfectly ordered crystals, without zero-point energy, spin–orbit coupling, a Hubbard U or long-range dispersion forces. Here r²SCAN relaxes each crystal first and searches its magnetic orders. r²SCANh then relaxes it again on a coarser k-mesh, and its energy is corrected to the usual mesh by the change that r²SCAN shows between the two. That leaves an error of about 2 meV per atom in an insulator, and up to 20 in a metal. Where both functionals give a crystal no moments and a gap of over 0.15 eV, and r²SCAN shows that the coarser mesh displaces its structure, that is corrected in the same way.", "caveats": ["The real crystal has an extra oxide ion in a sixth of its cages, at random. This is an ordered model of it."]}, "values": {"volume_Å3_per_atom": 14.45, "density_g_per_cm3": 2.7, "formation_energy_eV_per_atom": -3.316, "band_gap_eV": 2.98, "least_direct_gap_eV": 2.98, "magnetic_order": "none"}, "structure": {"cell": {"a": 11.979, "c": 11.882}, "sites": [["Ca", "4e", 0, 0, 0.3212], ["Ca", "4f", 0, 0.5, 0.5144], ["Ca", "8g", 0.1112, 0.2467, 0.1225], ["Ca", "8g", 0.1353, 0.7544, 0.6232], ["Al", "2a", 0, 0, 0], ["Al", "2c", 0, 0.5, 0.25], ["Al", "8g", 0.0164, 0.769, 0.8566], ["Al", "8g", 0.0182, 0.7303, 0.3924], ["Al", "8g", 0.126, 0.2504, 0.6255], ["O", "2b", 0, 0, 0.5], ["O", "8g", 0.0354, 0.1923, 0.7232], ["O", "8g", 0.0374, 0.3078, 0.5247], ["O", "8g", 0.058, 0.5971, 0.341], ["O", "8g", 0.0589, 0.8931, 0.9206], ["O", "8g", 0.0676, 0.3181, 0.9362], ["O", "8g", 0.0689, 0.1939, 0.3067], ["O", "8g", 0.1473, 0.7114, 0.8163], ["O", "8g", 0.1534, 0.7796, 0.4272]], "relaxed_in": "r²SCANh", "starting_structure": "a calculated one from the Alexandria database", "before_relaxation": {"space_group": "I-4", "cell": {"a": 12.117, "c": 12.015}, "sites": [["Ca", "4e", 0, 0, 0.3227], ["Ca", "4f", 0, 0.5, 0.5141], ["Ca", "8g", 0.1116, 0.2468, 0.1232], ["Ca", "8g", 0.1354, 0.7535, 0.6234], ["Al", "2a", 0, 0, 0], ["Al", "2c", 0, 0.5, 0.25], ["Al", "8g", 0.0167, 0.7694, 0.857], ["Al", "8g", 0.0179, 0.7304, 0.3927], ["Al", "8g", 0.1258, 0.2504, 0.6257], ["O", "2b", 0, 0, 0.5], ["O", "8g", 0.0352, 0.1921, 0.7234], ["O", "8g", 0.037, 0.3082, 0.5253], ["O", "8g", 0.0578, 0.5972, 0.3412], ["O", "8g", 0.0599, 0.8933, 0.9209], ["O", "8g", 0.0672, 0.3179, 0.9366], ["O", "8g", 0.0697, 0.1941, 0.3074], ["O", "8g", 0.1475, 0.7116, 0.8161], ["O", "8g", 0.1533, 0.7797, 0.4272]]}}, "notes_on_the_results": {"notes": ["Relaxed Ca₁₂Al₁₄O₃₃: space group I-4, 59 atoms in the primitive cell, 14.45 Å³ per atom, 2.70 g/cm³", "Neighbours: Ca1 has 5 O (1 at 2.12, 2 at 2.40 and 2 at 2.47 Å) [distorted CaO₅ square pyramid; 2 more O at 3.22 Å]. Ca2, Ca3 and Ca4 have 6 O at 2.31 to 2.54 Å [distorted CaO₆ trigonal prism]. Al1, Al2, Al3, Al4 and Al5 have 4 O at 1.72 to 1.78 Å [AlO₄ tetrahedron, angles 98 to 121°]. O1 has 2 Ca at 2.12 Å (180° apart). O2, O3, O4, O8 and O9 have 2 Al at 1.73 to 1.78 Å (135 to 138° apart) and 2 Ca at 2.35 to 2.54 Å. O5 has 2 Al at 1.74 and 1.75 Å (138° apart) and 1 Ca at 2.31 Å. O6 and O7 have 1 Al at 1.72 to 1.73 Å and 3 Ca at 2.33 to 2.47 Å. The shortest Ca–Al distance is 3.09 Å, Al–Al 3.24 Å and Ca–Ca 3.42 Å.", "Formation energy: −3.316 eV per atom, from fcc Ca (space group Fm-3m), fcc Al (space group Fm-3m) and O₂ molecules.", "Magnetism: no moments.", "r²SCAN had relaxed the crystal to 14.53 Å³ per atom.", "Band gap (r²SCANh): 2.98 eV, direct, at Γ. On this structure r²SCAN's gap is 2.28 eV, and direct."]}, "run_times": {"this_calculation": ["The learned potential PET-MAD, first guess at the structure, which DFT may not use (59 atoms): 22 s on 4 vCPUs (AMD EPYC).", "r²SCAN single point, 3 runs (59 atoms): from 23 s (16 k-points, spin-polarised) to 24 s (45 k-points) on 16 vCPUs (AMD EPYC), summing to 70 s.", "r²SCAN single point (59 atoms, 2×2×2 k-mesh): 19 s on 4 vCPUs (AMD EPYC).", "r²SCAN relaxation (59 atoms, 16 k-points, 5 steps): 20 s on 16 vCPUs (AMD EPYC).", "r²SCANh relaxation (59 atoms, 2×2×2 k-mesh, 4 steps): 35 s on 32 vCPUs (AMD EPYC).", "r²SCAN single point with band energies, 2 runs (59 atoms, 16 k-points): 14 s (bands at 3 k-points) and 53 s (bands at 14 k-points) on 16 vCPUs.", "r²SCANh single point (59 atoms, 16 k-points): 97 s on 32 vCPUs (Intel Xeon).", "Together these used 1.9 vCPU-hours."]}}